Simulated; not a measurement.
{"material": "amorphous Si₀.₆Lu₀.₄O₁.₈ on 4H-SiC", "family": "amorphous insulators on GaN and silicon carbide", "design": {"channel": "4H-SiC", "host": "Si", "guest": "Lu", "share": 0.4, "nitrogen": 0}, "what": "one cell of amorphous Si₀.₆Lu₀.₄O₁.₈", "formula": "Lu16O72Si24", "method": "Quenched from the melt with the learned potential PET-MAD, which also gave the vibrations, and relaxed with its cell in r²SCAN (our DFT code). The gap with vibrations is from one snapshot, so its difference from the gap at rest is noisy. A gap is at Γ. It passes over one filled level for every 20 anions, and up to as many empty ones that are spread over fewer than ten atoms. The optical permittivity is from r²SCAN in VASP.", "check_against_measurements": {"summary": "Barriers for holes were compared with 18 photoemission values from three groups, mostly of simple oxides on GaN. A change of insulator within one group's values was 0.63 eV off, against 1.03 eV for predicting no change, but among the metal oxides alone it was hardly better than predicting no change. Barriers for electrons failed the same check (1.6 eV off, no better than no change), and oxynitrides, the interface's own dipole and the other properties are unchecked.", "properties": {"barrier for holes": {"bar": "missed, with an error in a change of 0.63 eV, where 0.5 was allowed and predicting no change gives 1.03", "least_change_taken_as_resolved": "0.65 eV"}}, "failed": {"barrier for electrons": "an error in a change of 1.63 eV, against a bar of 0.50 and 1.60 for predicting no change"}}, "caveats": ["The hybrid's gaps of these glasses can miss those of real films by about 2 eV either way. Silica's is 9.9 eV against a measured 8.9 (Afanas'ev and Stesmans, 2000), and MgO's barriers on GaN are 2.3 eV for holes and 0.1 for electrons, against a measured 1.2 and 2.8 (Supardan and colleagues, 2019)."], "caution": "Some of these results are doubtful; see the notes after them.", "quench_ps": 13.8, "partly_crystallised": false, "density_g_cm3": 4.875, "optical_permittivity_zz": 2.678, "gap_ev": {"r2scan": 4.774, "hse06": 5.941, "dielectric_dependent_pbe0": 7.908, "dielectric_dependent_pbe0_with_vibrations": 7.457}, "cations": {"Lu": {"anions_around": 5.938, "median_bond_angstrom": 2.243}, "Si": {"anions_around": 4.0, "median_bond_angstrom": 1.625}}, "largest_force_left_ev_angstrom": 0.017, "structure_from_learned_potential": {"lattice_angstrom": [[11.615, 0.0, 0.0], [0.0, 11.615, 0.0], [0.0, 0.0, 11.615]], "sites_fractional": [["Lu", 0.9246, 0.495, 0.9774], ["O", 0.4978, 0.5683, 0.2898], ["Si", 0.0632, 0.8438, 0.6474], ["O", 0.9517, 0.9152, 0.7161], ["Si", 0.0546, 0.6399, 0.2839], ["Lu", 0.5842, 0.5325, 0.6105], ["Lu", 0.2123, 0.6846, 0.0654], ["O", 0.2211, 0.3208, 0.2325], ["O", 0.7224, 0.4778, 0.2205], ["O", 0.6719, 0.5837, 0.4543], ["O", 0.6031, 0.2052, 0.5692], ["Si", 0.5011, 0.9686, 0.5633], ["Si", 0.6052, 0.9611, 0.8018], ["O", 0.8977, 0.7623, 0.871], ["O", 0.3862, 0.0463, 0.5959], ["O", 0.0357, 0.7091, 0.6417], ["O", 0.5951, 0.9857, 0.6638], ["Si", 0.3159, 0.1496, 0.9077], ["O", 0.5374, 0.012, 0.4355], ["Lu", 0.6804, 0.2346, 0.9476], ["O", 0.1133, 0.3885, 0.4218], ["O", 0.1698, 0.8712, 0.7312], ["Lu", 0.0897, 0.0877, 0.5171], ["Si", 0.8356, 0.7169, 0.1611], ["O", 0.0321, 0.6426, 0.0097], ["O", 0.9093, 0.8162, 0.0903], ["O", 0.7323, 0.7702, 0.2258], ["O", 0.6391, 0.0702, 0.8772], ["O", 0.4887, 0.9751, 0.1399], ["O", 0.126, 0.7475, 0.2329], ["Si", 0.8603, 0.8919, 0.8223], ["Si", 0.0823, 0.2819, 0.9078], ["O", 0.5724, 0.5659, 0.0729], ["O", 0.0545, 0.3359, 0.7785], ["O", 0.2094, 0.037, 0.4], ["Si", 0.4341, 0.5131, 0.3984], ["Lu", 0.5025, 0.1991, 0.4193], ["O", 0.4968, 0.8855, 0.8413], ["Si", 0.9895, 0.772, 0.9821], ["O", 0.0435, 0.3712, 0.0036], ["O", 0.7322, 0.0301, 0.2422], ["O", 0.301, 0.487, 0.3751], ["Si", 0.7332, 0.6985, 0.5067], ["Lu", 0.8883, 0.3823, 0.6922], ["O", 0.2228, 0.5274, 0.6871], ["O", 0.4043, 0.1545, 0.2542], ["Lu", 0.7125, 0.4129, 0.3818], ["Si", 0.3028, 0.5876, 0.779], ["Si", 0.31, 0.145, 0.6612], ["Si", 0.5126, 0.4338, 0.8349], ["O", 0.8619, 0.5221, 0.8093], ["Lu", 0.1956, 0.1438, 0.2523], ["O", 0.4659, 0.8324, 0.5591], ["O", 0.1757, 0.1025, 0.6856], ["Si", 0.9907, 0.6251, 0.5398], ["Si", 0.6476, 0.2948, 0.6602], ["Lu", 0.1939, 0.8554, 0.3772], ["O", 0.4372, 0.6065, 0.5098], ["Si", 0.4632, 0.1149, 0.1356], ["O", 0.5907, 0.1709, 0.1163], ["O", 0.2552, 0.6667, 0.8824], ["O", 0.0367, 0.1851, 0.3617], ["O", 0.3925, 0.1515, 0.0226], ["O", 0.5102, 0.4048, 0.4436], ["O", 0.8837, 0.3656, 0.3881], ["O", 0.8974, 0.9824, 0.9164], ["O", 0.3853, 0.4883, 0.8333], ["O", 0.2924, 0.2547, 0.5769], ["O", 0.1201, 0.5251, 0.2365], ["O", 0.2177, 0.2475, 0.9182], ["O", 0.351, 0.5938, 0.1224], ["O", 0.3302, 0.829, 0.0407], ["O", 0.9917, 0.4961, 0.5886], ["O", 0.3766, 0.1729, 0.783], ["Si", 0.9967, 0.3024, 0.4251], ["O", 0.5033, 0.761, 0.1755], ["O", 0.2608, 0.755, 0.5083], ["Si", 0.1927, 0.4275, 0.3084], ["Si", 0.4783, 0.6207, 0.162], ["O", 0.9231, 0.6402, 0.239], ["O", 0.3327, 0.8745, 0.267], ["O", 0.7244, 0.8696, 0.8029], ["O", 0.8693, 0.6757, 0.4993], ["O", 0.5385, 0.3422, 0.9304], ["O", 0.7897, 0.6249, 0.0561], ["O", 0.7511, 0.4191, 0.0025], ["O", 0.0884, 0.0609, 0.1416], ["O", 0.5328, 0.3696, 0.7059], ["O", 0.5973, 0.5449, 0.8092], ["O", 0.0104, 0.1622, 0.9231], ["Lu", 0.1554, 0.3799, 0.6201], ["Si", 0.7032, 0.1606, 0.207], ["O", 0.2629, 0.0207, 0.8995], ["O", 0.6986, 0.6777, 0.6455], ["O", 0.7388, 0.2706, 0.7644], ["O", 0.0675, 0.6419, 0.4228], ["Lu", 0.0899, 0.0092, 0.845], ["O", 0.0979, 0.8514, 0.9576], ["Lu", 0.3222, 0.846, 0.8535], ["Lu", 0.9306, 0.0699, 0.077], ["Si", 0.3778, 0.7257, 0.5676], ["Lu", 0.6322, 0.8925, 0.3076], ["O", 0.7199, 0.3995, 0.591], ["O", 0.378, 0.6897, 0.7059], ["O", 0.9989, 0.2629, 0.5627], ["O", 0.6574, 0.2377, 0.3165], ["Lu", 0.739, 0.6547, 0.819], ["O", 0.6933, 0.8188, 0.4585], ["O", 0.8008, 0.1993, 0.1128], ["Si", 0.6996, 0.5115, 0.0924], ["Si", 0.4051, 0.8615, 0.1527], ["O", 0.0614, 0.906, 0.5231]]}, "structure_after_r2scan": {"lattice_angstrom": [[11.978, 0.25, -0.075], [0.25, 11.56, -0.296], [-0.075, -0.296, 11.391]], "sites_fractional": [["Lu", 0.9155, 0.4812, 0.9682], ["O", 0.4857, 0.5752, 0.2866], ["Si", 0.0641, 0.8537, 0.6711], ["O", 0.9532, 0.915, 0.7415], ["Si", 0.0546, 0.6255, 0.2912], ["Lu", 0.5947, 0.5331, 0.6049], ["Lu", 0.2075, 0.6845, 0.0494], ["O", 0.2111, 0.2948, 0.23], ["O", 0.7036, 0.4698, 0.2163], ["O", 0.6915, 0.5834, 0.4577], ["O", 0.6255, 0.1912, 0.5682], ["Si", 0.494, 0.9572, 0.5678], ["Si", 0.6099, 0.9603, 0.8019], ["O", 0.8911, 0.7689, 0.8927], ["O", 0.3778, 0.0184, 0.6254], ["O", 0.0538, 0.7152, 0.6569], ["O", 0.5937, 0.9746, 0.6617], ["Si", 0.3159, 0.1682, 0.9001], ["O", 0.5176, 0.0036, 0.4397], ["Lu", 0.6686, 0.2405, 0.9489], ["O", 0.1227, 0.3733, 0.4293], ["O", 0.1689, 0.8873, 0.7548], ["Lu", 0.0829, 0.092, 0.5253], ["Si", 0.8311, 0.6983, 0.1803], ["O", 0.025, 0.6208, 0.0112], ["O", 0.9016, 0.7953, 0.1191], ["O", 0.7206, 0.7442, 0.2387], ["O", 0.6229, 0.0803, 0.8732], ["O", 0.4622, 0.9835, 0.1115], ["O", 0.1202, 0.7292, 0.2356], ["Si", 0.8668, 0.9044, 0.8497], ["Si", 0.0759, 0.2729, 0.893], ["O", 0.5746, 0.586, 0.0721], ["O", 0.0397, 0.3633, 0.7925], ["O", 0.1994, 0.031, 0.4088], ["Si", 0.4383, 0.5015, 0.3889], ["Lu", 0.5113, 0.1975, 0.4232], ["O", 0.5171, 0.8731, 0.8416], ["Si", 0.9769, 0.7544, 0.0066], ["O", 0.0042, 0.3211, 0.0094], ["O", 0.6957, 0.0166, 0.2407], ["O", 0.313, 0.4598, 0.366], ["Si", 0.7395, 0.7031, 0.5182], ["Lu", 0.8811, 0.3937, 0.6847], ["O", 0.2306, 0.52, 0.6687], ["O", 0.4042, 0.1555, 0.2556], ["Lu", 0.7239, 0.4047, 0.376], ["Si", 0.3025, 0.5904, 0.7628], ["Si", 0.3363, 0.157, 0.6442], ["Si", 0.5183, 0.4457, 0.8289], ["O", 0.8461, 0.5332, 0.8088], ["Lu", 0.2101, 0.1159, 0.2489], ["O", 0.4719, 0.8181, 0.5517], ["O", 0.1987, 0.1806, 0.6416], ["Si", 0.9963, 0.6332, 0.5554], ["Si", 0.6598, 0.2899, 0.6582], ["Lu", 0.1828, 0.8514, 0.3752], ["O", 0.4405, 0.5931, 0.5086], ["Si", 0.4549, 0.1254, 0.1275], ["O", 0.5802, 0.1724, 0.1145], ["O", 0.2488, 0.6714, 0.8666], ["O", 0.036, 0.1754, 0.3544], ["O", 0.3854, 0.1831, 0.0215], ["O", 0.5287, 0.4042, 0.4303], ["O", 0.8982, 0.3729, 0.3692], ["O", 0.9016, 0.9939, 0.9533], ["O", 0.3927, 0.4988, 0.8161], ["O", 0.3799, 0.2334, 0.5437], ["O", 0.1212, 0.5061, 0.2485], ["O", 0.2097, 0.2626, 0.911], ["O", 0.3528, 0.6034, 0.1077], ["O", 0.3243, 0.8279, 0.0203], ["O", 0.9954, 0.5023, 0.5975], ["O", 0.3773, 0.1956, 0.7789], ["Si", 0.0009, 0.3002, 0.4167], ["O", 0.4784, 0.7765, 0.1881], ["O", 0.2752, 0.7478, 0.4803], ["Si", 0.1975, 0.4067, 0.3121], ["Si", 0.4719, 0.6312, 0.1596], ["O", 0.9229, 0.6223, 0.2544], ["O", 0.2908, 0.9099, 0.2349], ["O", 0.7358, 0.886, 0.8152], ["O", 0.8741, 0.6896, 0.5305], ["O", 0.5369, 0.3613, 0.9317], ["O", 0.792, 0.6109, 0.0637], ["O", 0.7473, 0.4143, 0.9965], ["O", 0.105, 0.071, 0.0998], ["O", 0.5477, 0.3726, 0.7005], ["O", 0.5971, 0.556, 0.8088], ["O", 0.0265, 0.1464, 0.8714], ["Lu", 0.1446, 0.3754, 0.6274], ["Si", 0.6902, 0.1476, 0.2047], ["O", 0.2799, 0.0342, 0.8905], ["O", 0.6913, 0.6862, 0.6527], ["O", 0.7466, 0.275, 0.7683], ["O", 0.0649, 0.6438, 0.4334], ["Lu", 0.111, 0.9879, 0.9204], ["O", 0.0857, 0.8271, 0.9954], ["Lu", 0.3425, 0.8514, 0.8356], ["Lu", 0.9497, 0.148, 0.0592], ["Si", 0.3823, 0.7193, 0.5544], ["Lu", 0.6219, 0.8798, 0.3157], ["O", 0.725, 0.3913, 0.5843], ["O", 0.3675, 0.6967, 0.695], ["O", 0.9895, 0.2703, 0.5582], ["O", 0.6675, 0.2336, 0.3188], ["Lu", 0.7278, 0.6743, 0.8295], ["O", 0.6983, 0.8222, 0.4677], ["O", 0.784, 0.1868, 0.114], ["Si", 0.6931, 0.5118, 0.0891], ["Si", 0.3851, 0.8762, 0.1393], ["O", 0.0666, 0.9093, 0.5429]]}, "notes_on_the_results": {"known_limit": "Against 12 measured cases on GaN and SiC, ten of this method's conduction edges were within about 0.8 eV, as often high as low. MgO's was about 3 eV too low, and that of an oxide of Al and Ti 1.5 eV too high. So a change in the barrier for electrons between insulators was no better than predicting none. "}, "run_times": ["r²SCAN and HSE06 on the channel's crystal in our DFT code (8 atoms): 8 s on 16 vCPUs (Intel Xeon).", "melt, quench and vibrations of the glass with PET-MAD, 6 runs (112 atoms): 2,171 to 2,714 s each on 4 vCPUs (AMD EPYC).", "r²SCAN relaxation of the glass in our DFT code, 6 runs (112 atoms): 118 to 541 s each on 16 vCPUs (AMD EPYC, Intel Xeon).", "levels of the glass in our DFT code, once with HSE06 and twice with dielectric-dependent PBE0, 6 runs (112 atoms): 405 to 1,145 s each on 16 vCPUs (AMD EPYC, Intel Xeon).", "melt and quench of the insulator on the channel with PET-MAD, 10 runs (278 atoms): 935 to 1,699 s each on 16 vCPUs (AMD EPYC, Intel Xeon).", "r²SCAN relaxation of the stack in our DFT code, 10 runs (374 atoms): 175 to 424 s each on 16 vCPUs (AMD EPYC, Intel Xeon)."]}